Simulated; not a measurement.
{"subject": "Segregation of B in place of Si to the coincidence interface of tetragonal MoSi2(110) with N-terminated wurtzite AlN(000-1)", "series": ["Guests in place of Si at the coincidence interface of tetragonal MoSi2(110) with N-terminated wurtzite AlN(000-1), in which the guest changes", "B in place of Si at the interfaces of MoSi2 (C11b), in which the other material or the faces that meet changes"], "method": "Plane-wave PAW r²SCAN, at a cutoff of 510 eV, with no spin–orbit coupling, zero-point energy or entropy. The periodic cell has 153 sites and one guest for every 0.71 nm² of the interface, 9.0 Å from its images. Its size is fixed, and its second interface, whose atoms are held, is 15.7 Å away across the MoSi2. The learned potential PET-MAD proposed forms at the interface from 84 starts. r²SCAN relaxed 7 of those forms, mostly the likeliest to be lowest. The perfect crystal, in a cell of 81 sites, was searched likewise. Throughout, the perfect crystal included, the guest replaces one Si atom. It may prefer another sort of site, which isn't compared here. A guest beside a vacancy wasn't tried, and a large one may lie lower there. Nor was it tried on the sites of the AlN or inside that, where it may lie lower. Relaxations ran to 0.015 eV/Å, looser than the program's default, on 6 k-points with a Gaussian smearing of 0.25 eV. Each energy is a single point on 30 k-points, at a smearing of 0.15 eV, with a search for lower electronic states, extrapolated to no smearing. In those the program solves a few k-points and interpolates to the rest, which isn't its default, and the search's trials take a coarser mesh. The other cells' meshes are about as dense. The other methods are such single points on r²SCAN's lowest structures, scaled to their own volume of MoSi2: PBEsol (480 eV, lengths × 0.9978) and RPBE (480 eV, lengths × 1.0101). Neighbours are an element's atoms up to 1.25 times as far as its nearest. A segregation energy is a form's energy less that of the guest's lowest form in the perfect crystal, so a negative one means that the interface binds it. The perfect crystal's lowest form was also relaxed in r²SCAN in a cell of 432 sites. That changes its lowest energy by -0.05 eV in r²SCAN, -0.03 eV in PBEsol and -0.04 eV in RPBE, and the segregation energies count from there. Whether the guest would dissolve or precipitate isn't tested.", "known_errors": "In our tests on 6 cases at interfaces, twice the area moved the lowest segregation energy by 0.04 eV on average (8% of the mean size, and at most 0.11 eV), and the change in the work of separation by 0.07 eV on average (8% of the mean size, and at most 0.18 eV). Harder searches on other potentials found a form over 0.05 eV lower, in the bulk or at the interface, in none of 20 random cases, and on the faces in 4 of 20. None of those tests had a compound wire or SiO2. In MoSi2 and WSi2 a defect's energy can converge slowly with the cell's size. So a weak binding's sign may differ at a lower coverage. ", "lab_check": "Too few measurements could be compared to pass or fail our segregation energies at interfaces. Against the only one, a loosely measured enthalpy at Al's interface with Al₂O₃, r²SCAN bound the guest too weakly, by 57% of the measured size.", "clean_interface": {"method": "r²SCAN", "surface_cells_of_wire_and_partner": [4, 9], "angle_between_their_shortest_lattice_vectors_deg": 0.1, "wire_strain_percent": 0, "partner_principal_strains_percent": [-2.8, -3.1], "wire_thickness_A": 15.7, "partner_thickness_A": 10.5, "wire_atoms_in_a_full_layer": 12, "wire_atoms_added_at_the_interface": 9, "wires_outer_layers": [{"atoms": 9, "spacing_from_the_partners_first_layer_A": 1.87}], "pairs_across_the_interface": {"Mo-Al": {"shortest_A": 3.15, "within_3.3_A": {"pairs_per_nm2": 9.9, "mean_A": 3.2}}, "Mo-N": {"shortest_A": 2.15, "within_2.7_A": {"pairs_per_nm2": 4.2, "mean_A": 2.19}}, "Si-Al": {"shortest_A": 2.7, "within_2.78_A": {"pairs_per_nm2": 2.8, "mean_A": 2.71}}, "Si-N": {"shortest_A": 1.78, "within_2.18_A": {"pairs_per_nm2": 8.5, "mean_A": 1.81}}}, "work_of_separation_J_m2": 4.96, "parted_face": "The faces keep the interface's own arrangement or number of atoms, so they aren't both perfect.", "work_of_adhesion_against_a_perfect_face_J_m2": 3.94, "work_of_parting_one_layer_within_the_wire_J_m2": 3.26, "found_by": "learned potentials' searches over translations and the number of the wire's formula units, with the lowest forms relaxed in r²SCAN. The orientation and termination were chosen, and the interface was kept sharp."}, "in_the_perfect_crystal": [{"form": "in place of Si", "r²SCAN": {"site_without_the_guest": {"neighbours": "9 Si at a mean 2.88 Å and 5 Mo at a mean 2.60 Å", "Voronoi_volume_A3": 13.4}, "guest_to_neighbours_A": {"Si": [2.38, 2.61, 2.61, 2.61, 2.62], "Mo": [2.51, 2.51, 2.51, 2.51, 2.77]}, "guest_Voronoi_volume_A3": 12.7, "largest_move_of_the_host_A": 0.09, "guest_Bader_charge_e": -0.56}}], "at_the_interface": [{"form": "in place of Si, 0.3 Å from the plane (the roomiest site)", "such_places_per_nm2": 1.41, "r²SCAN": {"site_without_the_guest": {"neighbours": "1 N at a mean 1.81 Å and 3 Si at a mean 2.68 Å", "Voronoi_volume_A3": 15.5}, "guest_off_that_site_A": 0.72, "guest_to_neighbours_A": {"N": [1.43]}, "guest_Voronoi_volume_A3": 13.6, "largest_move_of_the_host_A": 0.28, "guest_Bader_charge_e": 0.58, "segregation_energy_eV": -0.7}}, {"form": "in place of Si, 0.8 Å from the plane", "such_places_per_nm2": 1.41, "r²SCAN": {"site_without_the_guest": {"neighbours": "1 N at a mean 1.78 Å and 3 Mo at a mean 2.49 Å", "Voronoi_volume_A3": 15.3}, "guest_off_that_site_A": 0.44, "guest_to_neighbours_A": {"N": [1.51]}, "guest_Voronoi_volume_A3": 13.2, "largest_move_of_the_host_A": 0.17, "guest_Bader_charge_e": 0.27, "segregation_energy_eV": -0.7}}, {"form": "in place of Si, 3.3 Å from the plane (the tightest site)", "such_places_per_nm2": 1.41, "r²SCAN": {"site_without_the_guest": {"neighbours": "5 Mo at a mean 2.56 Å and 6 Si at a mean 2.72 Å", "Voronoi_volume_A3": 13.2}, "guest_to_neighbours_A": {"Si": [2.29, 2.55, 2.56, 2.64], "Mo": [2.3, 2.31, 2.53, 2.58, 2.7]}, "guest_Voronoi_volume_A3": 12.1, "largest_move_of_the_host_A": 0.18, "guest_Bader_charge_e": -0.63, "segregation_energy_eV": -0.58}}, {"form": "in place of Si, 3.3 Å from the plane", "such_places_per_nm2": 1.41, "r²SCAN": {"site_without_the_guest": {"neighbours": "5 Mo at a mean 2.56 Å and 6 Si at a mean 2.71 Å", "Voronoi_volume_A3": 13.2}, "guest_to_neighbours_A": {"Mo": [2.3, 2.32, 2.54, 2.6, 2.69], "Si": [2.31, 2.54, 2.57, 2.64]}, "guest_Voronoi_volume_A3": 12.2, "largest_move_of_the_host_A": 0.16, "guest_Bader_charge_e": -0.62, "segregation_energy_eV": -0.57}}, {"form": "off its site, 1.7 Å from the plane, with one Si site left empty 1.9 Å away", "such_places_per_nm2": 1.41, "r²SCAN": {"site_without_the_guest": {"neighbours": "5 Si at a mean 2.62 Å and 4 Mo at a mean 2.62 Å", "Voronoi_volume_A3": 14.9}, "guest_off_that_site_A": 1.93, "guest_to_neighbours_A": {"Si": [1.98, 2.06, 2.14, 2.27], "Mo": [2.6, 2.79]}, "guest_Voronoi_volume_A3": 14.0, "largest_move_of_the_host_A": 0.39, "guest_Bader_charge_e": -1.58, "segregation_energy_eV": -0.46}}, {"form": "in place of Si, 0.8 Å from the plane", "such_places_per_nm2": 1.41, "r²SCAN": {"site_without_the_guest": {"neighbours": "1 N at a mean 1.83 Å", "Voronoi_volume_A3": 15.5}, "guest_off_that_site_A": 0.38, "guest_to_neighbours_A": {"N": [1.49]}, "guest_Voronoi_volume_A3": 14.0, "largest_move_of_the_host_A": 0.41, "guest_Bader_charge_e": 0.39, "segregation_energy_eV": -0.28}}], "lowest_form": {"segregation_energy_eV": {"r²SCAN": -0.7, "PBEsol": -0.55, "RPBE": -0.68}, "agreement": "The methods agree on the sign. In r²SCAN, PBEsol and RPBE the interface binds the guest. They span 0.15 eV, or 21% of the largest."}, "cohesion": {"method": "The cell is parted between its two materials by 13 Å of vacuum, with a dipole correction, and relaxed. The change in the work of separation is the guest's energy on the faces less that in its lowest form at the interface (Rice and Wang's measure), so a positive one strengthens it and a negative one embrittles it. This is ideal brittle parting, with no plasticity, and it matters only as far as the guest gathers there. r²SCAN relaxed 11 of the potential's forms on the faces. The two materials stay joined at the cell's second interface.", "lab_check": "This sort missed its lab check, of the sign of a guest's effect on adhesion. With the guest in the lowest form that counted on either face, r²SCAN (in some cases r²SCAN+rVV10) had the right sign in 12 of 13 cases where it lowers a measured adhesion, and in 6 of 11 where it raises one (3 of 11 before we found values on oxides' faces unsound, and stopped counting them). With the guest kept on the wire's face those were 9 of 13 and 9 of 11. Most of the measurements are loose, and a bare face can be far more reactive than a real one.", "doubts": ["Some of these results are doubtful; see the notes after them."], "with_the_guest_on_the_face_of_the_wire": {"form": "in place of Si, 3.0 Å beneath the outermost plane of the face of MoSi2", "r²SCAN": {"site_without_the_guest": {"neighbours": "5 Mo at a mean 2.52 Å and 6 Si at a mean 2.74 Å", "Voronoi_volume_A3": 12.9}, "guest_to_neighbours_A": {"Mo": [2.08, 2.22], "Si": [2.28, 2.54, 2.58, 2.8, 2.84]}, "guest_Voronoi_volume_A3": 11.5, "largest_move_of_the_host_A": 0.33, "guest_Bader_charge_e": -0.61, "change_in_work_function_eV": 0.01, "segregation_energy_eV": -1.48}, "change_in_work_of_separation_eV_per_guest": {"r²SCAN": -0.78, "PBEsol": -0.83, "RPBE": -0.69}}, "with_the_guest_on_the_face_of_the_other_material": {"form": "0.3 Å beyond the outermost plane of the face of AlN, with one Si site left empty on the other face", "r²SCAN": {"site_without_the_guest": {"neighbours": "2 Si at a mean 2.46 Å and 4 Mo at a mean 2.82 Å"}, "guest_to_neighbours_A": {"N": [1.5, 1.5, 1.52]}, "largest_move_of_the_host_A": 0.35, "guest_Bader_charge_e": 2.19, "change_in_work_function_eV": -0.24}}, "notes_on_the_results": {"doubts": ["Relaxed again without the guest, the host of the form on the MoSi2 ends in another form, 0.12 eV below the clean parted cell in r²SCAN. The guest's energies there count from that host. If it takes that form only once the guest has gone, they're too high by as much.", "In r²SCAN, PBEsol and RPBE, on the faces, the cell without the guest is magnetic, and the guest can change its moments.", "The clean MoSi2 parts more easily within itself, so this isn't where the joint would break, and its own atoms may also gain by staying on the other face.", "So its faces are metastable, and the value of a guest that disturbs them is unsure by up to about 1.1 eV."]}}, "structure": {"about": "The lowest form at the interface, relaxed in r²SCAN, in Å, from the guest outwards. The interface is normal to z.", "cell": [[9.035, 0.0, 0.0], [4.496, 7.837, 0.0], [1.153, 0.649, 26.192]], "atoms": "B 0.00 0.00 0.00; N -0.76 0.30 1.17; Mo 2.08 0.31 -0.71; Mo 0.62 -2.05 -0.82; Al 0.72 1.20 1.95; Al -0.84 -1.46 1.90; N 2.21 0.31 1.46; N 0.67 -2.30 1.39; Si 1.12 2.62 -0.46; Si 0.86 -0.28 -2.84; Al -2.32 1.20 1.74; Al 2.16 -1.43 1.95; N 0.65 2.93 1.22; Si -1.80 -2.70 -0.57; Si -1.32 0.99 -2.93; N -2.33 -2.32 1.16; Mo -1.34 -1.61 -2.90; Si 3.13 -2.03 -0.51; Mo 0.96 2.32 -2.88; N -2.38 2.95 1.11; N -3.82 0.31 1.14; N 0.65 1.20 3.80; N -0.85 -1.41 3.77; Al -0.87 3.79 1.81; Al 3.71 1.19 1.93; Si -3.50 -0.38 -2.64; Si 1.04 -3.04 -3.02; Si 3.24 0.95 -2.90; Al -3.83 -1.44 1.78; N -2.33 1.19 3.65; Al -0.86 0.32 4.42; Si -1.27 3.54 -2.64; Mo 3.61 2.75 -0.86; Mo 3.19 -1.67 -2.90; N 2.18 -1.44 3.82; Si 4.68 0.43 -0.59; Al 2.19 3.79 1.89; N 3.68 2.91 1.35; Al 2.17 0.31 4.41; Al 0.66 -2.30 4.44; Si -0.17 -0.98 -5.13; Al 0.64 2.94 4.42; N -0.86 3.80 3.70; Si -0.16 1.64 -5.11; Si -3.61 -2.91 -2.80; N 3.69 1.18 3.80; Al -2.35 -2.29 4.40; N -3.85 -1.44 3.68; Mo 2.08 0.33 -5.12; Mo -2.43 0.33 -5.12; Si 3.11 3.71 -3.01; N 2.14 3.80 3.76; Al -2.35 2.91 4.39; Al -3.83 0.31 4.36; N -5.36 -2.30 1.17; Si 2.12 -2.28 -5.13; Si -2.44 -2.26 -5.11; Si 2.06 2.93 -5.14; Mo -0.16 -3.60 -5.12; Si -2.41 2.92 -5.10; N -0.86 0.31 6.31; Al 3.67 2.93 4.40; Mo 5.50 2.24 -2.84; N 2.14 0.31 6.29; Al 5.15 3.80 1.91; N 0.65 -2.30 6.32; Si 4.36 1.62 -5.12; N 0.63 2.93 6.29; Si -4.69 -0.98 -5.08; Si 6.15 3.43 -0.60; N -2.35 -2.29 6.27; Al 0.65 1.19 6.96; Al -0.86 -1.43 6.98; Al -5.35 -2.31 4.40; N -2.36 2.92 6.28; N -3.85 0.31 6.24; Al 2.16 -1.43 6.95; Al -2.37 1.19 6.95; N 5.18 3.79 3.79; Si 0.98 -0.32 -7.39; Si -1.31 0.97 -7.37; Mo -1.29 -1.65 -7.37; Mo 0.96 2.28 -7.38; Mo -4.67 -3.59 -5.13; N 3.65 2.93 6.26; Al 3.66 1.18 6.86; Al -0.87 3.79 6.96; Si 0.97 -2.94 -7.40; Al -3.86 -1.42 6.91; Si 3.21 0.97 -7.37; Al 2.15 3.80 6.90; Si -3.54 -0.33 -7.39; Mo 3.23 -1.63 -7.38; Si -1.28 3.60 -7.38; N -5.36 -2.31 6.28; Si -3.56 -2.95 -7.37; Si 3.22 3.59 -7.40; N 0.64 1.20 8.84; N -0.88 -1.43 8.88; N 2.17 -1.43 8.84; N -2.41 1.19 8.84; Al 5.16 3.79 6.94; Mo 5.48 2.29 -7.36; N 3.65 1.18 8.72; Al -0.88 0.33 9.55; N -0.89 3.79 8.85; N -3.88 -1.41 8.77; Si -0.16 -0.99 -9.66; Al 2.17 0.33 9.48; Si -0.15 1.63 -9.65; N 2.15 3.79 8.77; Al 0.66 -2.31 9.54; Mo 2.10 0.32 -9.64; Mo -2.41 0.32 -9.62; Al 0.65 2.97 9.50; Al -2.43 -2.33 9.50; Si 2.13 -2.28 -9.65; Si -2.40 -2.28 -9.65; Al -3.93 0.32 9.44; Al -2.39 2.92 9.55; Mo -0.14 -3.60 -9.63; Si 2.08 2.93 -9.65; Si -2.43 2.93 -9.63; Al 3.62 2.89 9.43; Si 4.37 1.63 -9.63; Si -4.68 -0.99 -9.65; N 5.14 3.77 8.83; Al -5.33 -2.30 9.50; Mo -4.66 -3.60 -9.63; Si 0.97 -0.37 11.95; Si 1.00 -0.32 -11.97; Si -1.28 0.97 -11.91; Mo -1.27 -1.64 -11.88; Mo 0.98 2.28 -11.90; Si -1.23 -1.64 12.01; Mo -1.25 0.98 12.16; Si 1.02 2.27 12.02; Si 0.98 -2.95 -11.91; Si 3.22 0.96 -11.91; Si -3.52 -0.33 -11.91; Mo 3.28 0.97 12.01; Si -1.27 3.59 -11.91; Si -3.48 -0.34 12.00; Mo 1.03 -2.96 12.15; Mo -3.54 2.28 -11.84; Si 3.28 -1.64 12.02; Si -1.30 3.55 12.11; Si -3.54 -2.95 -11.95; Si 3.24 3.59 -11.91; Mo -3.50 -2.96 12.05; Si 3.27 3.59 12.00; Mo -5.79 -1.64 -11.91; Si 5.56 2.29 12.12"}, "run_times": ["relaxations with the learned potential PET-MAD, which propose the guest's sites, 3 runs (81 to 153 atoms): 52 to 401 s each on 16 vCPUs (AMD EPYC, Intel Xeon).", "r²SCAN relaxation, 13 runs (81 to 153 atoms): 67 to 631 s each on 8 vCPUs (AMD EPYC, Intel Xeon).", "r²SCAN single point, with a search for lower electronic states, in the DFT code, 4 runs (81 atoms): 231 to 540 s each on 8 vCPUs (AMD EPYC, Intel Xeon).", "PBEsol stresses of the perfect crystal, for its lattice, in the DFT code (3 atoms): 20 s on 16 vCPUs (AMD EPYC).", "PBEsol single point, with a search for lower electronic states, in the DFT code, 4 runs (81 atoms): 78 to 196 s each on 8 vCPUs (AMD EPYC).", "RPBE stresses of the perfect crystal, for its lattice, in the DFT code (3 atoms): 19 s on 16 vCPUs (AMD EPYC).", "RPBE single point, with a search for lower electronic states, in the DFT code, 4 runs (81 atoms): 85 to 504 s each on 8 vCPUs (AMD EPYC, Intel Xeon).", "r²SCAN single point, with a search for lower electronic states, in the DFT code, 2 runs (153 atoms): 41 to 153 s each on one H200.", "r²SCAN single point, with a search for lower electronic states, in the DFT code, 6 runs (153 atoms): 516 to 912 s each on 16 vCPUs (AMD EPYC, AMD EPYC 9755, Intel Xeon).", "PBEsol single point, with a search for lower electronic states, in the DFT code (153 atoms): 291 s on 16 vCPUs (AMD EPYC 9755).", "PBEsol single point, with a search for lower electronic states, in the DFT code, 2 runs (153 atoms): 19 to 56 s each on one H200.", "RPBE single point, with a search for lower electronic states, in the DFT code (153 atoms): 275 s on 16 vCPUs (Intel Xeon).", "RPBE single point, with a search for lower electronic states, in the DFT code, 2 runs (153 atoms): 20 to 67 s each on one H200.", "r²SCAN relaxation (153 atoms): 31 s on one H200.", "r²SCAN relaxation, 11 runs (153 atoms): 627 to 4,071 s each on 16 vCPUs (AMD EPYC, Intel Xeon).", "r²SCAN relaxation, 8 runs (153 to 432 atoms): 19 to 37 s each on one H100.", "r²SCAN single point, with a search for lower electronic states, in the DFT code, 5 runs (153 to 432 atoms): 49 to 222 s each on one H100.", "PBEsol single point, with a search for lower electronic states, in the DFT code, 5 runs (153 to 432 atoms): 21 to 106 s each on one H100.", "RPBE single point, with a search for lower electronic states, in the DFT code, 5 runs (153 to 432 atoms): 19 to 80 s each on one H100.", "rev-vdW-DF2 stresses of the perfect crystal, for its lattice, in the DFT code (3 atoms): 36 s on 16 vCPUs (Intel Xeon).", "rev-vdW-DF2 single point, with a search for lower electronic states, in the DFT code, 2 runs (81 atoms): 101 to 112 s each on 8 vCPUs (AMD EPYC).", "rev-vdW-DF2 single point, with a search for lower electronic states, in the DFT code, 2 runs (432 atoms): 21 to 34 s each on one H100."]}